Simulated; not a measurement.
{"formula": "Ba3Tb2P4S16", "space_group": "Pbcn", "property": "the band gap in LAK, TASK, mTASK or HLE17, semilocal stand-ins for a hybrid", "method": {"name": "a meta-GGA made for gaps, starting from the crystal as relaxed in r²SCAN", "program": "VASP 6.6.1", "settings": {"functional": "LAK"}, "in_general": "Each meta-GGA is self-consistent on the ground state's structure and magnetic order, without spin–orbit coupling. Against measured gaps, our mean signed errors for s–p semiconductors and for insulators over 4.5 eV were: TASK +0.1 and −0.5 eV, mTASK +0.4 and +0.5, LAK −0.2 and −2.4, HLE17 −0.3 and −1.7, and r²SCAN −0.6 and −2.5. All were low for oxides with empty d shells, and TASK averaged −0.7 in oxides and fluorides. VASP gives the levels, and our own scripts find the band edges. Any check in GPAW calls Libxc through a wrapper of our own for LAK and HLE17, and makes some of its PAW files afresh.", "caveats": ["Our PAW files hold the 4f electrons of Tb in the core, as those of a trivalent ion, so its 4f moments and levels are left out unless a method treats that shell by name."]}, "structure": {"cell": {"a": 19.291, "b": 10.359, "c": 12.725}, "sites": [["Ba", "4c", 0, 0.1171, 0.25], ["Ba", "8d", 0.2272, 0.2107, 0.6082], ["Tb", "8d", 0.0735, 0.372, 0.8875], ["P", "8d", 0.1028, 0.4956, 0.1399], ["P", "8d", 0.131, 0.0625, 0.9515], ["S", "8d", 0.017, 0.388, 0.0996], ["S", "8d", 0.0322, 0.1192, 0.9147], ["S", "8d", 0.0688, 0.3204, 0.6691], ["S", "8d", 0.1467, 0.0695, 0.1119], ["S", "8d", 0.1498, 0.1151, 0.3943], ["S", "8d", 0.152, 0.4342, 0.2691], ["S", "8d", 0.1677, 0.4945, 0.5147], ["S", "8d", 0.1918, 0.2076, 0.8865]], "relaxed_in": "r²SCAN", "starting_structure": "a measured one from the Crystallography Open Database"}, "values": {"band_gap_in_LAK_in_eV": null, "excess_of_the_least_direct_gap_over_the_band_gap_in_LAK_in_eV": null}, "notes_on_the_results": {"notes": ["Band gap in LAK, by VASP, on the structure that r²SCAN gave: not settled, since VASP was stopped at our time limit for one cycle."]}, "run_times": {"this_calculation": ["VASP, LAK ground state and band-edge search, unfinished (100 atoms, 4 k-points): 7.3 h on 60 vCPUs (AMD EPYC)."]}}